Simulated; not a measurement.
{"formula": "Y3FeSi3", "space_group": "C2/m", "property": "Bader charges", "method": {"name": "r²SCAN, with Bader's analysis of the density", "program": "our DFT code", "known_error": "In our tests on over 100 crystals, our DFT code's and VASP's mean charges of an element differed by 0.01 e in the median, and by about 0.3 e at most, in perchlorates, where our DFT code's match a calculation with all the electrons."}, "notes": ["Sites are numbered by element in the order of the structure's list, and are given only where an element's atoms differ by 0.05 e or more.", "A Bader charge is not an oxidation state: in a salt it's usually smaller, and in an alloy it also counts how the atoms share the space.", "Our own script averages the atoms' charges, and gives any maximum of the density on a bond between two like atoms of a non-metal or metalloid to those atoms.", "Electrons between the atoms, as in an electride, count as an atom's unless the density has a maximum there.", "The remaining notes are on the crystal's structure and ground state.", "r²SCAN puts the magnetic metals Cr, Fe and Co too low in energy beside many of their compounds, so one that has been made can seem unstable, most of all where that element is among its competing phases.", "r²SCAN can give a metal moments that are too large, or that the real one lacks, and can choose the wrong order."], "caution": "The crystal's structure or ground state is in some doubt; see the notes after the results.", "structure": {"cell": {"a": 10.549, "b": 4.2, "c": 13.608, "beta": 110.87}, "sites": [["Y", "4i", 0.0253, 0, 0.3787], ["Y", "4i", 0.1021, 0, 0.9212], ["Y", "4i", 0.2471, 0, 0.2273], ["Fe", "4i", 0.2553, 0, 0.59], ["Si", "4i", 0.359, 0, 0.4565], ["Si", "4i", 0.3877, 0, 0.9245], ["Si", "4i", 0.4499, 0, 0.7628]], "relaxed_in": "r²SCAN", "starting_structure": "a calculated one from the Alexandria database"}, "values": {"mean_charges_e": {"Y": 1.54, "Fe": -0.34, "Si": -1.43}, "charges_of_unlike_sites_e": {"Y1": 1.59, "Y2": 1.5, "Y3": 1.54, "Si1": -1.07, "Si2": -1.59, "Si3": -1.63}, "mean_basin_volumes_Å3": {"Y": 16.4, "Fe": 16.2, "Si": 25.2}}, "ground_state": {"method": "r²SCAN", "program": "our DFT code", "energy_above_hull_meV_per_atom": 18, "magnetic_order": "antiferromagnetic"}, "notes_on_the_results": {"notes": ["The remaining notes are on the crystal's structure and ground state.", "In its magnetic order, a distortion shifts atoms by up to 0.02 Å, which is averaged out in the structure that is given."]}, "run_times": {"this_property": ["Our DFT code, r²SCAN single point with Bader charges (28 atoms, 192 k-points, spin-polarised): 3.5 min on 16 vCPUs (AMD EPYC)."]}}